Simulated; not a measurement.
{"defect": "a vacancy of Si", "place": "3.8 Å into the 4H-SiC from interface 2, 4H-SiC(1-100) under SiO₂", "stack": "SiO₂ on 4H-SiC(1-100)", "series": ["the Si vacancy in a stack of SiO₂ on 4H-SiC(1-100), by its depth at interface 2, 4H-SiC(1-100) under SiO₂"], "model": "The clean cell has 265 atoms and is 12.3 × 10.1 Å in the plane. It repeats 13 Å of 4H-SiC and 12 Å of amorphous SiO₂, with no vacuum. In the plane the 4H-SiC has r²SCAN's lattice constant (a = 3.078 Å). The film is one small, fully bonded network of about 2.2 g/cm³, which stands in for the glass. Interface 1 has seven Si–O, four C–Si and three C–O bonds to the film. Interface 2 has seven Si–O, five C–Si and two C–O bonds to the film. The cell is one of 48 networks that were annealed by switching bonds under a model of springs, with four H atoms on chosen sorts of site. The learned potential PET-MAD relaxed the lowest, and r²SCAN chose among eight for a low energy, a clean gap, a small field in the channel and a usual density. The cell was aged until 47 anneals and pushes with PET-MAD proposed nothing that r²SCAN put 0.01 eV lower. r²SCAN then relaxed its atoms and its period. A real interface has many local structures, and this is only one.", "method": "Plane-wave PAW DFT in our DFT code, with waves that fade out about a cutoff of 510 eV and end at 561, the one k-point (¼, ¼, ¼) and 0.01 eV of Gaussian smearing. The meta-GGA r²SCAN and the screened hybrid HSE06 each relaxed all the atoms, at a fixed lattice. The learned potential PET-MAD, which knows no charge, relaxed 80 starts near this site and proposed 22 forms. Rough neutral single points, and then the relaxed states' orbitals, suggested which charges could be stable with the Fermi level between about -0.2 and 3.4 eV on HSE06's scale below. No charge past ±4 was tried, nor past ±2 in a cell that differs from the clean one only by an O atom or an added H. r²SCAN relaxed the likeliest forms, and some that were built by rule, with the charge +4, +2, +1, 0, −1, −2, −3 or −4. In each charge that it held, it also relaxed any new form among the lowest two that another learned potential found from those forms and 32 or more distortions. That search had two rounds, whose starts and forms are counted together, repeats included. The second had more and other distortions, and handed up to twice as many forms to r²SCAN. HSE06 relaxed the lowest of them and further starts, with the charge +2, +1, 0, −1, −2, −3 or −4. Each charge's lowest state was then solved again, in every functional, with a free spin and a search for lower electronic states. A charge counts only if it stays at the defect. Its periodic images are removed by this study's own solution of Komsa and Pasquarello's model, with a Gaussian charge and a fitted dipole between layers of calculated permittivity, lined up at the far atoms. As a check, HSE06 relaxed each state again in a cell of twice the area, without that search. A layer's band edges are calculated apart, in the same functional on a k-mesh, and lined up by the potential at its inner atoms. They are the bulk material's, and lack a thin layer's confinement, though a monolayer's are those of the lone sheet. A crystal's have r²SCAN's shift from spin–orbit coupling, which nothing else has, and a glass's lie in the tails of its bands. No energy has vibrations or temperature.", "known_errors": "Against 10 measured levels of dangling bonds at Si and SiC under SiO₂, HSE06 was 0.58 eV off on average (28% of the gap). That failed our check, as it did no better between like cases than predicting no change. On Si its +1/0 levels were on average 0.31 eV too low (28%), and its 0/−1 levels 0.13 eV too high (12%). On SiC those of a C adatom over a second-layer C, which may not be the measured centre, were 2.01 eV too high (62%). On the hollow site, which was tried afterwards, its +1/0 level was 0.43 eV too low (13%), and its 0/−1 level 0.92 eV too high (28%). Against 46 measured levels of main-group defects in bulk crystals, placed in the middle of such stacks' channels, HSE06 gave a value for 43, and was 0.13 eV off on average (7% of the gap). That missed our marks, but beat predicting no change between like cases. Against 24 measured levels of transition metals placed likewise, HSE06 was 0.18 eV off on average (13% of the gap). That passed our check. Against 9 measured levels in insulators, which are less surely assigned, HSE06 gave a value for 7, and was 0.54 eV off on average (8% of the insulator's calculated gap), mostly too low. That missed our marks, but beat predicting no change between like cases. Against 36 measured valence offsets at insulators, HSE06 was 0.73 eV off on average (36% of their size), mostly too low. That missed our marks, but beat predicting no change between like cases. HSE06's isotropic hyperfine couplings were a median of 22% from 9 measured ones. That missed our marks, but beat predicting no change between like cases. A 4×4 k-mesh moved r²SCAN's formation energies of seven defects by up to 0.03 eV (about 1%) in a stack on Si that is 12 Å wide, and a Si vacancy's by 0.18 eV (about 5%) in one of 11 Å. The search for forms had one round unless the method says two, and it can miss a lower one, above all in a glass. After one round, a harder search put some charge over 0.1 eV lower in r²SCAN in 18 of 70 random defects, by 0.55 eV on average (19% of those formation energies) and up to 1.3. After two, a third round did so in 8 of 50 others, by 0.47 eV on average (23% of those formation energies) and up to 1.0. A state with fewer than two unpaired electrons had our DFT code's light search for lower electronic states, and its standard one lowered none of 180 such states. In 139 defects, VASP's r²SCAN levels on the same structures differed by 0.02 eV on average (0.8% of the first layer's HSE06 gap).", "notes": ["In HSE06's charge +2, +1 and 0 a neighbouring C has moved into the vacant site and left its own, which makes another defect. So a level between such a charge and another joins two different defects.", "At a level outside the gap of 4H-SiC, one of the two charges would in time give its carrier to those bands. It stays at the defect here, since this thin cell's gap is wider or its own atoms hold it."], "conventions": "Edges, levels and orbitals count from each functional's own valence edge of 4H-SiC, where that layer comes nearest to the defect. A formation energy has the Fermi level there, and exchanges atoms with Si. A solid element has its r²SCAN structure, a dense k-mesh, and no spin unless it's Cr, Mn, Fe, Co or Ni. Atoms keep their numbers in the clean stack. The near atoms' places count from the defect's centre, with z across the layers. Each is at its periodic image nearest that, so a bond may cross the cell's edge. An IAO charge is an atom's charge in our DFT code's intrinsic atomic orbitals. A distortion includes any shift of whole layers against each other, which so small a cell can exaggerate.", "the_site_in_the_clean_stack_in_HSE06": {"atoms": [{"atom": "Si45", "bonds_angstrom": ["C 1.881", "C 1.888", "C 1.891", "C 1.891"], "bond_angles_degrees": [109.0, 109.0, 109.0, 109.7, 109.8, 110.4], "iao_charge": 1.07}], "distances_between_its_neighbours_angstrom": [3.07, 3.08, 3.08, 3.08, 3.09, 3.1]}, "band_edges_eV": {"HSE06": {"4H-SiC": {"valence": 0.0, "conduction": 3.13}, "amorphous SiO₂": {"valence": -2.49, "conduction": 4.98}}, "HISS": {"4H-SiC": {"valence": 0.0, "conduction": 3.67}, "amorphous SiO₂": {"valence": -2.8, "conduction": 5.74}}, "TASK": {"4H-SiC": {"valence": 0.0, "conduction": 2.96}, "amorphous SiO₂": {"valence": -2.29, "conduction": 6.21}}, "r²SCAN": {"4H-SiC": {"valence": 0.0, "conduction": 2.6}, "amorphous SiO₂": {"valence": -2.07, "conduction": 4.29}}, "G₀W₀ from HSE06, in the bulk crystal, on HSE06's scale, with no like correction to the defect's levels": {"known_error": "G₀W₀'s edges aren't shown to be better than the hybrids'. It has no vertex terms or vibrations, its gap of Si is 1.41 eV, or 26% over the 1.12 measured at room temperature, and a start from r²SCAN made seven crystals' gaps 6 to 15% narrower.", "4H-SiC": {"valence": -0.68, "conduction": 3.01}}}, "lowest held charges as the Fermi level rises through the gap of 4H-SiC": {"HSE06": ["+2", "+1", "0", "−2", "−3"], "HISS": ["+2", "+1", "0", "−1", "−2", "−3"], "TASK": ["+2", "+1", "−1", "−2", "−3"], "r²SCAN": ["+2", "+1", "0", "−1", "−2", "−3"]}, "charge_transition_levels": [{"charges": "+2/+1", "eV": {"HSE06": 1.21, "HISS": 1.38, "TASK": 0.96, "r²SCAN": 0.84}, "against 4H-SiC": {"in the gap": ["HSE06", "HISS", "TASK", "r²SCAN"]}, "in_HSE06": {"both_charges_can_be_the_lowest": true, "mass_weighted_distortion_angstrom_root_u": 0.8, "from the edges of 4H-SiC, eV": {"over_valence": 1.21, "under_conduction": 1.93}, "from the edges of amorphous SiO₂, eV": {"over_valence": 3.7, "under_conduction": 3.77}, "at the fixed atoms of charge +2": {"vertical_level_eV": 1.59, "relaxation_energy_eV": 0.38}, "at the fixed atoms of charge +1": {"vertical_level_eV": 0.82, "relaxation_energy_eV": 0.39}, "eV in a cell of twice the area": 1.21}}, {"charges": "+1/0", "eV": {"HSE06": 1.89, "HISS": 2.19, "TASK": 1.72, "r²SCAN": 1.51}, "against 4H-SiC": {"in the gap": ["HSE06", "HISS", "TASK", "r²SCAN"]}, "in_HSE06": {"both_charges_can_be_the_lowest": true, "mass_weighted_distortion_angstrom_root_u": 1.6, "from the edges of 4H-SiC, eV": {"over_valence": 1.89, "under_conduction": 1.24}, "from the edges of amorphous SiO₂, eV": {"over_valence": 4.38, "under_conduction": 3.09}, "at the fixed atoms of charge +1": {"vertical_level_eV": 2.39, "relaxation_energy_eV": 0.49}, "at the fixed atoms of charge 0": {"vertical_level_eV": 1.39, "relaxation_energy_eV": 0.5}, "eV in a cell of twice the area": 1.91}}, {"charges": "0/−1", "eV": {"HSE06": 2.45, "HISS": 2.44, "TASK": 1.2, "r²SCAN": 1.52}, "against 4H-SiC": {"in the gap": ["HSE06", "HISS", "TASK", "r²SCAN"]}, "in_HSE06": {"both_charges_can_be_the_lowest": false, "mass_weighted_distortion_angstrom_root_u": 9.9, "note": "The two charges differ in their bonds, so the distortion and any relaxation energy include that rebonding, which may have a barrier.", "from the edges of 4H-SiC, eV": {"over_valence": 2.45, "under_conduction": 0.69}, "from the edges of amorphous SiO₂, eV": {"over_valence": 4.94, "under_conduction": 2.53}, "at the fixed atoms of charge 0": {"vertical_level_eV": 2.95, "relaxation_energy_eV": 0.51}, "at the fixed atoms of charge −1": {"vertical_level_eV": 1.04, "relaxation_energy_eV": 1.4}, "eV in a cell of twice the area": 2.42}}, {"charges": "0/−2", "eV": {"HSE06": 2.43, "HISS": 2.65, "TASK": 1.59, "r²SCAN": 1.76}, "against 4H-SiC": {"in the gap": ["HSE06", "HISS", "TASK", "r²SCAN"]}, "in_HSE06": {"both_charges_can_be_the_lowest": true, "mass_weighted_distortion_angstrom_root_u": 10.0, "note": "The two charges differ in their bonds, so the distortion and any relaxation energy include that rebonding, which may have a barrier.", "from the edges of 4H-SiC, eV": {"over_valence": 2.43, "under_conduction": 0.71}, "from the edges of amorphous SiO₂, eV": {"over_valence": 4.92, "under_conduction": 2.55}, "eV in a cell of twice the area": 2.43}}, {"charges": "−1/−2", "eV": {"HSE06": 2.41, "HISS": 2.87, "TASK": 1.98, "r²SCAN": 2.01}, "against 4H-SiC": {"in the gap": ["HSE06", "HISS", "TASK", "r²SCAN"]}, "in_HSE06": {"both_charges_can_be_the_lowest": false, "mass_weighted_distortion_angstrom_root_u": 1.1, "from the edges of 4H-SiC, eV": {"over_valence": 2.41, "under_conduction": 0.72}, "from the edges of amorphous SiO₂, eV": {"over_valence": 4.91, "under_conduction": 2.57}, "at the fixed atoms of charge −1": {"vertical_level_eV": 2.83, "relaxation_energy_eV": 0.41}, "at the fixed atoms of charge −2": {"vertical_level_eV": 2.01, "relaxation_energy_eV": 0.41}, "eV in a cell of twice the area": 2.44}}, {"charges": "−2/−3", "eV": {"HSE06": 2.87, "HISS": 3.28, "TASK": 2.53, "r²SCAN": 2.51}, "against 4H-SiC": {"in the gap": ["HSE06", "HISS", "TASK", "r²SCAN"]}, "in_HSE06": {"both_charges_can_be_the_lowest": true, "mass_weighted_distortion_angstrom_root_u": 0.8, "from the edges of 4H-SiC, eV": {"over_valence": 2.87, "under_conduction": 0.27}, "from the edges of amorphous SiO₂, eV": {"over_valence": 5.36, "under_conduction": 2.11}, "at the fixed atoms of charge −2": {"vertical_level_eV": 3.23, "relaxation_energy_eV": 0.36}, "at the fixed atoms of charge −3": {"vertical_level_eV": 2.51, "relaxation_energy_eV": 0.36}, "eV in a cell of twice the area": 2.8}}, {"charges": "−3/−4", "eV": {"HSE06": 3.33, "HISS": 3.82, "TASK": 3.0, "r²SCAN": 2.96}, "against 4H-SiC": {"over the conduction edge": ["HSE06", "HISS", "TASK", "r²SCAN"]}, "in_HSE06": {"both_charges_can_be_the_lowest": true, "mass_weighted_distortion_angstrom_root_u": 0.8, "from the edges of 4H-SiC, eV": {"over_valence": 3.33, "under_conduction": -0.2}, "from the edges of amorphous SiO₂, eV": {"over_valence": 5.82, "under_conduction": 1.65}, "at the fixed atoms of charge −3": {"vertical_level_eV": 3.73, "relaxation_energy_eV": 0.4}, "at the fixed atoms of charge −4": {"vertical_level_eV": 2.98, "relaxation_energy_eV": 0.36}, "eV in a cell of twice the area": 3.29}}], "U = E(q+1) + E(q−1) − 2E(q), in eV, by q": {"+1": {"HSE06": 0.68, "HISS": 0.81, "TASK": 0.76, "r²SCAN": 0.67}, "0": {"HSE06": 0.55, "HISS": 0.25, "TASK": -0.53, "r²SCAN": 0.01}, "−1": {"HSE06": -0.03, "HISS": 0.43, "TASK": 0.79, "r²SCAN": 0.49}, "−2": {"HSE06": 0.46, "HISS": 0.42, "TASK": 0.54, "r²SCAN": 0.5}, "−3": {"HSE06": 0.46, "HISS": 0.54, "TASK": 0.48, "r²SCAN": 0.45}}, "charge_states": [{"charge": "+2", "formation_energy_eV": {"HSE06": 4.01, "HISS": 4.06, "r²SCAN": 4.75}, "in_HSE06": {"net_spin_moment_mu_B": 0, "atoms": [{"atom": "C61", "bonds_angstrom": {"C62": 1.507, "Si74": 1.951, "Si41": 1.966, "Si59": 1.984}, "bond_angles_degrees": [100.3, 102.1, 104.0, 104.2, 121.3, 122.2], "iao_charge": -0.72, "iao_charge_in_the_clean_stack": -1.07}, {"atom": "C62", "bonds_angstrom": {"C61": 1.507, "C28": 1.511, "C47": 1.527}, "bond_angles_degrees": [119.0, 119.1, 120.2], "iao_charge": 0.17, "iao_charge_in_the_clean_stack": -1.07}, {"atom": "C47", "bonds_angstrom": {"C62": 1.527, "Si66": 1.956, "Si34": 1.964, "Si37": 1.97}, "bond_angles_degrees": [102.0, 103.2, 103.2, 103.4, 121.0, 121.1], "iao_charge": -0.72, "iao_charge_in_the_clean_stack": -1.06}, {"atom": "C28", "bonds_angstrom": {"C62": 1.511, "Si14": 1.922, "Si26": 1.986, "Si13": 1.998}, "bond_angles_degrees": [100.8, 101.7, 103.7, 107.0, 120.6, 121.3], "iao_charge": -0.75, "iao_charge_in_the_clean_stack": -1.09}, {"atom": "Si46", "bonds_angstrom": {"C31": 1.852, "C64": 1.863, "C48": 1.88}, "bond_angles_degrees": [106.3, 111.3, 112.8], "iao_charge": 0.84, "iao_charge_in_the_clean_stack": 1.07}, {"atom": "Si60", "bonds_angstrom": {"C87": 1.831, "C52": 1.836, "C51": 1.858}, "bond_angles_degrees": [111.7, 112.0, 112.1], "iao_charge": 0.93, "iao_charge_in_the_clean_stack": 1.06}, {"atom": "Si81", "bonds_angstrom": {"C94": 1.849, "C93": 1.859, "C83": 1.872}, "bond_angles_degrees": [107.9, 112.4, 112.8], "iao_charge": 0.86, "iao_charge_in_the_clean_stack": 1.07}], "distances_across_the_defect_angstrom": {"C61–C62": 1.51, "C62–C28": 1.51, "C62–C47": 1.53, "C61–C28": 2.6, "C47–C28": 2.62, "C61–C47": 2.63}, "new_bonds_angstrom": {"C28–C62": 1.51, "C47–C62": 1.53, "C61–C62": 1.51}, "broken_bonds_angstrom": {"Si46–C62": 3.54, "Si60–C62": 3.64, "C62–Si81": 3.55}, "largest_move_of_a_host_atom_angstrom": {"within 5 Å": 2.39, "beyond": 0.13}, "localised_orbitals": [{"eV": 1.48, "spin": "both", "filling": 0.0, "share_on_the_near_atoms": 0.77, "largest_shares": {"C62": 0.31, "C61": 0.06, "C47": 0.06, "C28": 0.06}}, {"eV": 1.88, "spin": "both", "filling": 0.0, "share_on_the_near_atoms": 0.56, "largest_shares": {"Si60": 0.22, "Si46": 0.11, "Si81": 0.09, "C51": 0.04}}], "included_correction_for_periodic_images_eV": 0.35, "near_atoms_angstrom": {"C62": [-0.41, 0.17, -0.2], "C28": [-0.1, -0.49, -1.52], "C61": [-1.36, -0.51, 0.75], "C47": [-0.06, 1.64, -0.01], "Si14": [1.46, 0.02, -2.53], "Si26": [-0.01, -2.47, -1.69], "Si37": [1.5, 2.44, -0.91], "Si74": [-1.48, 0.03, 2.62], "Si66": [0.0, 2.44, 1.77], "Si59": [-1.49, -2.49, 0.87], "Si41": [-3.09, 0.03, -0.02], "Si46": [3.11, -0.03, 0.13], "Si13": [-1.62, 0.12, -2.66], "Si34": [-1.58, 2.55, -0.86], "C51": [0.06, -3.12, 0.05], "Si81": [1.64, -0.03, 2.68], "Si60": [1.6, -2.62, 0.96], "C31": [2.99, -0.64, -1.62], "C93": [0.06, -0.65, 3.45], "C48": [3.03, 1.84, 0.05], "C83": [1.56, 1.84, 2.63], "C52": [3.12, -3.18, 0.08], "C87": [1.58, -3.17, 2.71], "C94": [3.14, -0.66, 3.56], "C64": [4.66, -0.66, 0.96]}}, "change of HSE06's formation energy in a cell of twice the area, eV": 0.0, "higher_forms_without_the_electronic_search": {"r²SCAN": [{"eV_higher": 0.19, "net_spin_moment_mu_B": 0, "new_bonds_angstrom": {"C28–C61": 1.51, "C47–C61": 1.54, "C61–C62": 1.53}, "broken_bonds_angstrom": {"Si41–C61": 3.5, "Si59–C61": 3.59, "C61–Si74": 3.55}}, {"eV_higher": 0.26, "net_spin_moment_mu_B": 0, "new_bonds_angstrom": {"C28–C47": 1.52, "C47–C61": 1.52, "C47–C62": 1.53}, "broken_bonds_angstrom": {"Si34–C47": 3.51, "Si37–C47": 3.54, "C47–Si66": 3.51}}, {"eV_higher": 0.37, "net_spin_moment_mu_B": 0, "new_bonds_angstrom": {"C28–C47": 1.54, "C28–C61": 1.52, "C28–C62": 1.52}, "broken_bonds_angstrom": {"Si13–C28": 3.59, "Si14–C28": 3.52, "Si26–C28": 3.57}}]}}, {"charge": "+1", "formation_energy_eV": {"HSE06": 5.22, "HISS": 5.44, "r²SCAN": 5.59}, "in_HSE06": {"net_spin_moment_mu_B": 1, "atoms": [{"atom": "C61", "bonds_angstrom": {"C62": 1.561, "Si41": 1.903, "Si74": 1.915, "Si59": 1.949}, "bond_angles_degrees": [100.7, 102.5, 105.9, 106.0, 119.6, 120.6], "iao_charge": -0.76, "iao_charge_in_the_clean_stack": -1.07}, {"atom": "C62", "bonds_angstrom": {"C28": 1.556, "C61": 1.561, "C47": 1.574}, "bond_angles_degrees": [118.5, 118.9, 119.7], "iao_charge": -0.04, "iao_charge_in_the_clean_stack": -1.07}, {"atom": "C47", "bonds_angstrom": {"C62": 1.574, "Si34": 1.906, "Si66": 1.921, "Si37": 1.934}, "bond_angles_degrees": [102.3, 103.8, 105.0, 105.0, 119.3, 119.6], "iao_charge": -0.75, "iao_charge_in_the_clean_stack": -1.06}, {"atom": "C28", "bonds_angstrom": {"C62": 1.556, "Si14": 1.891, "Si13": 1.933, "Si26": 1.953}, "bond_angles_degrees": [101.2, 101.8, 105.7, 108.8, 118.9, 119.6], "iao_charge": -0.78, "iao_charge_in_the_clean_stack": -1.09}, {"atom": "Si46", "bonds_angstrom": {"C31": 1.851, "C64": 1.863, "C48": 1.881}, "bond_angles_degrees": [106.2, 111.0, 112.5], "iao_charge": 0.85, "iao_charge_in_the_clean_stack": 1.07}, {"atom": "Si60", "bonds_angstrom": {"C87": 1.838, "C52": 1.841, "C51": 1.858}, "bond_angles_degrees": [111.3, 111.5, 111.8], "iao_charge": 0.92, "iao_charge_in_the_clean_stack": 1.06}, {"atom": "Si81", "bonds_angstrom": {"C94": 1.858, "C93": 1.864, "C83": 1.879}, "bond_angles_degrees": [107.2, 111.5, 111.9], "iao_charge": 0.85, "iao_charge_in_the_clean_stack": 1.07}], "distances_across_the_defect_angstrom": {"C62–C28": 1.56, "C61–C62": 1.56, "C62–C47": 1.57, "C61–C28": 2.68, "C47–C28": 2.7, "C61–C47": 2.71}, "new_bonds_angstrom": {"C28–C62": 1.56, "C47–C62": 1.57, "C61–C62": 1.56}, "broken_bonds_angstrom": {"Si46–C62": 3.53, "Si60–C62": 3.62, "C62–Si81": 3.52}, "largest_move_of_a_host_atom_angstrom": {"within 5 Å": 2.38, "beyond": 0.13}, "hirshfeld_spins": {"C62": 0.47}, "hyperfine_couplings_MHz": [{"atom": "C62", "isotope": "C-13", "isotropic": 115.3, "principal_values": [53.0, 53.0, 240.0]}, {"atom": "Si13", "isotope": "Si-29", "isotropic": -102.2, "principal_values": [-112.9, -97.2, -96.5]}, {"atom": "Si41", "isotope": "Si-29", "isotropic": -83.7, "principal_values": [-92.4, -80.0, -78.5]}, {"atom": "C28", "isotope": "C-13", "isotropic": -22.9, "principal_values": [-25.8, -23.7, -19.0]}], "localised_orbitals": [{"eV": 0.95, "spin": "up", "filling": 1.0, "share_on_the_near_atoms": 0.78, "largest_shares": {"C62": 0.35, "C61": 0.07, "C28": 0.06, "C47": 0.06}}, {"eV": 2.23, "spin": "up", "filling": 0.0, "share_on_the_near_atoms": 0.54, "largest_shares": {"Si60": 0.24, "Si46": 0.11, "Si81": 0.1, "C51": 0.04}}, {"eV": 2.23, "spin": "down", "filling": 0.0, "share_on_the_near_atoms": 0.54, "largest_shares": {"Si60": 0.25, "Si46": 0.1, "Si81": 0.09, "C51": 0.04}}, {"eV": 2.88, "spin": "down", "filling": 0.0, "share_on_the_near_atoms": 0.72, "largest_shares": {"C62": 0.29}}], "included_correction_for_periodic_images_eV": 0.08, "near_atoms_angstrom": {"C62": [-0.4, 0.17, -0.21], "C28": [-0.1, -0.5, -1.58], "C61": [-1.41, -0.52, 0.76], "C47": [-0.07, 1.7, -0.02], "Si14": [1.45, 0.01, -2.52], "Si26": [0.0, -2.45, -1.7], "Si74": [-1.48, 0.01, 2.6], "Si37": [1.49, 2.44, -0.9], "Si66": [0.01, 2.44, 1.75], "Si59": [-1.49, -2.47, 0.88], "Si41": [-3.07, 0.02, 0.0], "Si13": [-1.59, 0.11, -2.65], "Si34": [-1.56, 2.55, -0.85], "Si46": [3.1, -0.04, 0.13], "C51": [0.06, -3.11, 0.06], "Si81": [1.64, -0.05, 2.66], "Si60": [1.6, -2.6, 0.96], "C31": [2.99, -0.64, -1.61], "C93": [0.07, -0.65, 3.45], "C48": [3.03, 1.84, 0.05], "C83": [1.56, 1.83, 2.63], "C52": [3.12, -3.18, 0.08], "C87": [1.59, -3.18, 2.71], "C94": [3.14, -0.66, 3.56], "C64": [4.65, -0.66, 0.96]}}, "change of HSE06's formation energy in a cell of twice the area, eV": 0.01, "higher_forms_without_the_electronic_search": {"r²SCAN": [{"eV_higher": 0.22, "net_spin_moment_mu_B": 1, "new_bonds_angstrom": {"C28–C61": 1.58, "C47–C61": 1.58, "C61–C62": 1.58}, "broken_bonds_angstrom": {"Si41–C61": 3.47, "Si59–C61": 3.56, "C61–Si74": 3.51}}, {"eV_higher": 0.27, "net_spin_moment_mu_B": 1, "new_bonds_angstrom": {"C28–C47": 1.58, "C47–C61": 1.58, "C47–C62": 1.58}, "broken_bonds_angstrom": {"Si34–C47": 3.41, "Si37–C47": 3.45, "C47–Si66": 3.42}}, {"eV_higher": 0.41, "net_spin_moment_mu_B": 1, "new_bonds_angstrom": {"C28–C47": 1.58, "C28–C61": 1.58, "C28–C62": 1.58}, "broken_bonds_angstrom": {"Si13–C28": 3.55, "Si14–C28": 3.47, "Si26–C28": 3.54}}]}}, {"charge": "0", "formation_energy_eV": {"HSE06": 7.11, "HISS": 7.63, "r²SCAN": 7.1}, "in_HSE06": {"net_spin_moment_mu_B": 2, "atoms": [{"atom": "C61", "bonds_angstrom": {"C62": 1.558, "Si41": 1.899, "Si74": 1.911, "Si59": 1.953}, "bond_angles_degrees": [101.2, 102.7, 106.2, 106.5, 118.7, 120.4], "iao_charge": -0.76, "iao_charge_in_the_clean_stack": -1.07}, {"atom": "C62", "bonds_angstrom": {"C28": 1.555, "C61": 1.558, "C47": 1.577}, "bond_angles_degrees": [118.1, 119.0, 119.9], "iao_charge": -0.04, "iao_charge_in_the_clean_stack": -1.07}, {"atom": "C47", "bonds_angstrom": {"C62": 1.577, "Si34": 1.908, "Si66": 1.928, "Si37": 1.941}, "bond_angles_degrees": [101.9, 103.2, 105.0, 105.2, 119.8, 119.9], "iao_charge": -0.75, "iao_charge_in_the_clean_stack": -1.06}, {"atom": "C28", "bonds_angstrom": {"C62": 1.555, "Si14": 1.886, "Si13": 1.927, "Si26": 1.956}, "bond_angles_degrees": [101.5, 102.2, 106.4, 109.0, 117.8, 119.3], "iao_charge": -0.78, "iao_charge_in_the_clean_stack": -1.09}, {"atom": "Si60", "bonds_angstrom": {"C87": 1.86, "C52": 1.865, "C51": 1.877}, "bond_angles_degrees": [109.4, 110.9, 111.5], "iao_charge": 0.71, "iao_charge_in_the_clean_stack": 1.06}, {"atom": "Si46", "bonds_angstrom": {"C64": 1.889, "C48": 1.892, "C31": 1.906, "Si81": 2.621}, "bond_angles_degrees": [96.0, 96.5, 102.9, 105.3, 112.2, 142.7], "iao_charge": 0.78, "iao_charge_in_the_clean_stack": 1.07}, {"atom": "Si81", "bonds_angstrom": {"C94": 1.883, "C83": 1.894, "C93": 1.928, "Si46": 2.621}, "bond_angles_degrees": [95.1, 95.2, 103.3, 105.7, 111.2, 144.5], "iao_charge": 0.78, "iao_charge_in_the_clean_stack": 1.07}], "distances_across_the_defect_angstrom": {"C62–C28": 1.56, "C61–C62": 1.56, "C62–C47": 1.58, "C61–C28": 2.67, "C47–C28": 2.7, "C61–C47": 2.71}, "new_bonds_angstrom": {"C28–C62": 1.56, "Si46–Si81": 2.62, "C47–C62": 1.58, "C61–C62": 1.56}, "broken_bonds_angstrom": {"Si46–C62": 3.46, "Si60–C62": 3.6, "C62–Si81": 3.45}, "largest_move_of_a_host_atom_angstrom": {"within 5 Å": 2.38, "beyond": 0.19}, "hirshfeld_spins": {"C62": 0.47, "Si60": 0.34, "Si46": 0.12, "Si81": 0.11}, "hyperfine_couplings_MHz": [{"atom": "Si60", "isotope": "Si-29", "isotropic": -194.0, "principal_values": [-246.1, -168.0, -167.9]}, {"atom": "C62", "isotope": "C-13", "isotropic": 59.5, "principal_values": [27.9, 28.2, 122.4]}, {"atom": "Si13", "isotope": "Si-29", "isotropic": -53.8, "principal_values": [-59.5, -51.2, -50.8]}, {"atom": "Si46", "isotope": "Si-29", "isotropic": -40.8, "principal_values": [-51.8, -36.2, -34.4]}], "localised_orbitals": [{"eV": 1.28, "spin": "up", "filling": 1.0, "share_on_the_near_atoms": 0.77, "largest_shares": {"C62": 0.35, "C61": 0.07, "C47": 0.06, "C28": 0.06}}, {"eV": 1.56, "spin": "up", "filling": 1.0, "share_on_the_near_atoms": 0.58, "largest_shares": {"Si60": 0.27, "Si46": 0.11, "Si81": 0.1, "C51": 0.04}}, {"eV": 2.87, "spin": "down", "filling": 0.0, "share_on_the_near_atoms": 0.51, "largest_shares": {"Si60": 0.24, "Si46": 0.09, "Si81": 0.08, "C87": 0.04}}, {"eV": 3.24, "spin": "down", "filling": 0.0, "share_on_the_near_atoms": 0.73, "largest_shares": {"C62": 0.32, "Si13": 0.05}}], "included_correction_for_periodic_images_eV": 0.0, "near_atoms_angstrom": {"C62": [-0.4, 0.16, -0.2], "C28": [-0.12, -0.51, -1.57], "C47": [-0.06, 1.69, -0.01], "C61": [-1.42, -0.53, 0.76], "Si14": [1.45, 0.0, -2.49], "Si74": [-1.46, 0.0, 2.59], "Si26": [-0.01, -2.46, -1.68], "Si37": [1.5, 2.45, -0.89], "Si66": [0.02, 2.44, 1.76], "Si59": [-1.49, -2.48, 0.88], "Si46": [3.03, 0.01, 0.26], "Si81": [1.71, -0.02, 2.52], "Si41": [-3.07, 0.01, 0.0], "Si34": [-1.56, 2.53, -0.84], "Si13": [-1.6, 0.1, -2.64], "C51": [0.03, -3.16, 0.05], "Si60": [1.58, -2.61, 0.96], "C31": [2.96, -0.63, -1.54], "C93": [0.11, -0.64, 3.4], "C48": [3.05, 1.89, 0.04], "C83": [1.56, 1.87, 2.65], "C52": [3.12, -3.21, 0.09], "C87": [1.59, -3.21, 2.72], "C94": [3.14, -0.66, 3.55], "C64": [4.65, -0.66, 0.97]}}, "change of HSE06's formation energy in a cell of twice the area, eV": 0.02, "higher_forms_without_the_electronic_search": {"r²SCAN": [{"eV_higher": 0.28, "net_spin_moment_mu_B": 2, "new_bonds_angstrom": {"C28–C61": 1.58, "C47–C61": 1.58, "C61–C62": 1.58}, "broken_bonds_angstrom": {"Si41–C61": 3.39, "Si59–C61": 3.54, "C61–Si74": 3.43}}, {"eV_higher": 0.33, "net_spin_moment_mu_B": 2, "new_bonds_angstrom": {"C28–C47": 1.58, "C47–C61": 1.58, "C47–C62": 1.58}, "broken_bonds_angstrom": {"Si34–C47": 3.31, "Si37–C47": 3.45, "C47–Si66": 3.33}}, {"eV_higher": 0.43, "net_spin_moment_mu_B": 2, "new_bonds_angstrom": {"C28–C47": 1.58, "C28–C61": 1.58, "C28–C62": 1.58}, "broken_bonds_angstrom": {"Si13–C28": 3.55, "Si14–C28": 3.31, "Si26–C28": 3.49}}, {"eV_higher": 0.49, "net_spin_moment_mu_B": 0, "new_bonds_angstrom": {"C28–C62": 1.55, "C47–C62": 1.57, "C61–C62": 1.56}, "broken_bonds_angstrom": {"Si46–C62": 3.51, "Si60–C62": 3.63, "C62–Si81": 3.46}}, {"eV_higher": 0.67, "net_spin_moment_mu_B": 2}, {"eV_higher": 0.95, "net_spin_moment_mu_B": 4}, {"eV_higher": 1.77, "net_spin_moment_mu_B": 0}]}}, {"charge": "−1", "formation_energy_eV": {"HSE06": 9.55, "HISS": 10.07, "r²SCAN": 8.62}, "in_HSE06": {"net_spin_moment_mu_B": 3, "atoms": [{"atom": "C61", "bonds_angstrom": {"Si41": 1.826, "Si74": 1.826, "Si59": 1.84}, "bond_angles_degrees": [114.0, 114.2, 114.3], "iao_charge": -0.91, "iao_charge_in_the_clean_stack": -1.07}, {"atom": "C62", "bonds_angstrom": {"Si81": 1.818, "Si46": 1.821, "Si60": 1.838}, "bond_angles_degrees": [113.6, 114.2, 114.5], "iao_charge": -0.91, "iao_charge_in_the_clean_stack": -1.07}, {"atom": "C47", "bonds_angstrom": {"Si34": 1.828, "Si66": 1.831, "Si37": 1.835}, "bond_angles_degrees": [112.6, 113.2, 115.2], "iao_charge": -0.94, "iao_charge_in_the_clean_stack": -1.06}, {"atom": "C28", "bonds_angstrom": {"Si14": 1.824, "Si13": 1.834, "Si26": 1.845}, "bond_angles_degrees": [112.2, 115.3, 118.2], "iao_charge": -0.92, "iao_charge_in_the_clean_stack": -1.09}], "distances_across_the_defect_angstrom": {"C62–C47": 3.34, "C61–C47": 3.34, "C61–C62": 3.35, "C47–C28": 3.36, "C61–C28": 3.38, "C62–C28": 3.44}, "largest_move_of_a_host_atom_angstrom": {"within 5 Å": 0.21, "beyond": 0.05}, "hirshfeld_spins": {"C28": 0.51, "C62": 0.49, "C61": 0.49, "C47": 0.45}, "hyperfine_couplings_MHz": [{"atom": "C47", "isotope": "C-13", "isotropic": 48.7, "principal_values": [32.4, 32.5, 81.2]}, {"atom": "C62", "isotope": "C-13", "isotropic": 43.9, "principal_values": [25.8, 25.9, 79.9]}, {"atom": "C61", "isotope": "C-13", "isotropic": 43.8, "principal_values": [25.9, 26.1, 79.4]}, {"atom": "C28", "isotope": "C-13", "isotropic": 39.5, "principal_values": [20.9, 21.1, 76.5]}], "localised_orbitals": [{"eV": 0.24, "spin": "up", "filling": 1.0, "share_on_the_near_atoms": 0.61, "largest_shares": {"C28": 0.3, "C62": 0.12}}, {"eV": 0.45, "spin": "up", "filling": 1.0, "share_on_the_near_atoms": 0.65, "largest_shares": {"C47": 0.22, "C61": 0.18, "C62": 0.1}}, {"eV": 0.57, "spin": "up", "filling": 1.0, "share_on_the_near_atoms": 0.61, "largest_shares": {"C47": 0.16, "C62": 0.16, "C61": 0.15, "C58": 0.04}}, {"eV": 0.85, "spin": "down", "filling": 1.0, "share_on_the_near_atoms": 0.72, "largest_shares": {"C47": 0.17, "C28": 0.14, "C61": 0.14, "C62": 0.13}}, {"eV": 2.69, "spin": "down", "filling": 0.0, "share_on_the_near_atoms": 0.75, "largest_shares": {"C47": 0.19, "C62": 0.18, "C61": 0.15, "C28": 0.06}}, {"eV": 2.75, "spin": "down", "filling": 0.0, "share_on_the_near_atoms": 0.78, "largest_shares": {"C28": 0.37, "C47": 0.18}}, {"eV": 2.87, "spin": "down", "filling": 0.0, "share_on_the_near_atoms": 0.76, "largest_shares": {"C61": 0.29, "C62": 0.23, "C28": 0.05}}], "included_correction_for_periodic_images_eV": 0.1, "near_atoms_angstrom": {"C47": [0.02, 2.03, 0.01], "C61": [-1.66, -0.7, 0.98], "C62": [1.69, -0.7, 0.99], "C28": [-0.04, -0.68, -1.98], "Si41": [-3.04, -0.01, 0.01], "Si14": [1.53, -0.02, -2.65], "Si34": [-1.52, 2.52, -0.85], "Si37": [1.54, 2.49, -0.92], "Si66": [0.02, 2.49, 1.78], "Si26": [0.02, -2.51, -1.76], "Si74": [-1.52, -0.01, 2.67], "Si46": [3.07, 0.0, 0.03], "Si81": [1.54, -0.01, 2.67], "Si59": [-1.52, -2.53, 0.9], "Si60": [1.55, -2.53, 0.91], "Si13": [-1.56, 0.07, -2.68], "C51": [0.03, -3.16, 0.01]}}, "change of HSE06's formation energy in a cell of twice the area, eV": 0.0, "higher_forms_without_the_electronic_search": {"HSE06": [{"eV_higher": 0.13, "net_spin_moment_mu_B": 1, "new_bonds_angstrom": {"C28–C62": 1.55, "Si46–Si81": 2.46, "C47–C62": 1.58, "C61–C62": 1.56}, "broken_bonds_angstrom": {"Si46–C62": 3.48, "Si60–C62": 3.55, "C62–Si81": 3.35}}, {"eV_higher": 0.17, "net_spin_moment_mu_B": 1}], "r²SCAN": [{"eV_higher": 0.15, "net_spin_moment_mu_B": 1}, {"eV_higher": 0.72, "net_spin_moment_mu_B": 1, "new_bonds_angstrom": {"C28–C62": 1.56, "Si46–Si81": 2.47, "C47–C62": 1.58, "C61–C62": 1.57}, "broken_bonds_angstrom": {"Si46–C62": 3.48, "Si60–C62": 3.54, "C62–Si81": 3.34}}, {"eV_higher": 1.5, "net_spin_moment_mu_B": 3, "new_bonds_angstrom": {"C28–C62": 1.57, "C47–C62": 1.58, "C61–C62": 1.57}, "broken_bonds_angstrom": {"Si46–C62": 3.42, "Si60–C62": 3.46, "C62–Si81": 3.4}}, {"eV_higher": 1.7, "net_spin_moment_mu_B": 3, "new_bonds_angstrom": {"C28–C61": 1.58, "C47–C61": 1.58, "C61–C62": 1.58}, "broken_bonds_angstrom": {"Si41–C61": 3.36, "Si59–C61": 3.43, "C61–Si74": 3.39}}, {"eV_higher": 1.95, "net_spin_moment_mu_B": 3, "new_bonds_angstrom": {"C28–C47": 1.58, "C28–C61": 1.58, "C28–C62": 1.58}, "broken_bonds_angstrom": {"Si13–C28": 3.52, "Si14–C28": 3.31, "Si26–C28": 3.45}}]}}, {"charge": "−2", "formation_energy_eV": {"HSE06": 11.97, "HISS": 12.94, "r²SCAN": 10.63}, "in_HSE06": {"net_spin_moment_mu_B": 2, "atoms": [{"atom": "C61", "bonds_angstrom": {"Si74": 1.818, "Si41": 1.827, "Si59": 1.839}, "bond_angles_degrees": [114.4, 115.2, 115.3], "iao_charge": -0.89, "iao_charge_in_the_clean_stack": -1.07}, {"atom": "C62", "bonds_angstrom": {"Si81": 1.778, "Si46": 1.797, "Si60": 1.811}, "bond_angles_degrees": [112.9, 113.2, 114.1], "iao_charge": -1.1, "iao_charge_in_the_clean_stack": -1.07}, {"atom": "C47", "bonds_angstrom": {"Si66": 1.828, "Si34": 1.831, "Si37": 1.837}, "bond_angles_degrees": [113.5, 114.2, 116.1], "iao_charge": -0.88, "iao_charge_in_the_clean_stack": -1.06}, {"atom": "C28", "bonds_angstrom": {"Si13": 1.768, "Si14": 1.777, "Si26": 1.795}, "bond_angles_degrees": [111.3, 115.5, 118.2], "iao_charge": -1.2, "iao_charge_in_the_clean_stack": -1.09}], "distances_across_the_defect_angstrom": {"C61–C62": 3.33, "C62–C47": 3.34, "C61–C47": 3.39, "C47–C28": 3.4, "C61–C28": 3.41, "C62–C28": 3.45}, "largest_move_of_a_host_atom_angstrom": {"within 5 Å": 0.23, "beyond": 0.09}, "hirshfeld_spins": {"C47": 0.51, "C61": 0.51, "C62": 0.21}, "hyperfine_couplings_MHz": [{"atom": "C47", "isotope": "C-13", "isotropic": 69.7, "principal_values": [41.2, 41.7, 126.4]}, {"atom": "C61", "isotope": "C-13", "isotropic": 61.5, "principal_values": [33.0, 33.6, 118.0]}, {"atom": "C62", "isotope": "C-13", "isotropic": 40.7, "principal_values": [28.9, 29.4, 64.0]}, {"atom": "Si41", "isotope": "Si-29", "isotropic": 15.0, "principal_values": [14.5, 14.9, 15.7]}], "localised_orbitals": [{"eV": 1.08, "spin": "down", "filling": 1.0, "share_on_the_near_atoms": 0.71, "largest_shares": {"C28": 0.23, "C62": 0.15, "C47": 0.09, "C61": 0.09}}, {"eV": 1.43, "spin": "up", "filling": 1.0, "share_on_the_near_atoms": 0.72, "largest_shares": {"C62": 0.38, "C61": 0.07, "C47": 0.06, "C28": 0.06}}, {"eV": 1.77, "spin": "up", "filling": 1.0, "share_on_the_near_atoms": 0.8, "largest_shares": {"C28": 0.5, "C62": 0.09}}, {"eV": 2.18, "spin": "down", "filling": 1.0, "share_on_the_near_atoms": 0.79, "largest_shares": {"C28": 0.32, "C62": 0.24}}, {"eV": 3.1, "spin": "down", "filling": 0.0, "share_on_the_near_atoms": 0.75, "largest_shares": {"C47": 0.22, "C62": 0.18, "C61": 0.15, "C28": 0.04}}, {"eV": 3.29, "spin": "down", "filling": 0.0, "share_on_the_near_atoms": 0.73, "largest_shares": {"C61": 0.31, "C47": 0.23}}], "included_correction_for_periodic_images_eV": 0.37, "near_atoms_angstrom": {"C62": [1.65, -0.68, 1.0], "C47": [0.02, 2.06, 0.01], "C61": [-1.67, -0.71, 1.0], "C28": [-0.06, -0.67, -2.0], "Si26": [0.0, -2.45, -1.78], "Si46": [3.03, -0.02, 0.05], "Si41": [-3.03, -0.02, 0.0], "Si14": [1.48, -0.05, -2.66], "Si34": [-1.52, 2.51, -0.86], "Si37": [1.54, 2.48, -0.93], "Si60": [1.54, -2.49, 0.91], "Si81": [1.56, -0.03, 2.65], "Si66": [0.03, 2.5, 1.79], "Si74": [-1.51, -0.01, 2.67], "Si59": [-1.5, -2.54, 0.89], "Si13": [-1.52, 0.03, -2.7], "C51": [0.03, -3.16, 0.0]}}, "change of HSE06's formation energy in a cell of twice the area, eV": 0.02, "higher_forms_without_the_electronic_search": {"r²SCAN": [{"eV_higher": 0.56, "net_spin_moment_mu_B": 0}, {"eV_higher": 1.61, "net_spin_moment_mu_B": 0, "new_bonds_angstrom": {"C28–C62": 1.58, "Si46–Si81": 2.46, "C47–C62": 1.62, "C61–C62": 1.61}, "broken_bonds_angstrom": {"Si46–C62": 3.73, "Si60–C62": 3.78, "C62–Si81": 3.59}}]}}, {"charge": "−3", "formation_energy_eV": {"HSE06": 14.84, "HISS": 16.22, "r²SCAN": 13.14}, "in_HSE06": {"net_spin_moment_mu_B": 1, "atoms": [{"atom": "C61", "bonds_angstrom": {"Si74": 1.82, "Si41": 1.826, "Si59": 1.841}, "bond_angles_degrees": [115.1, 115.4, 115.9], "iao_charge": -0.85, "iao_charge_in_the_clean_stack": -1.07}, {"atom": "C62", "bonds_angstrom": {"Si81": 1.76, "Si46": 1.777, "Si60": 1.78}, "bond_angles_degrees": [112.9, 114.2, 115.5], "iao_charge": -1.19, "iao_charge_in_the_clean_stack": -1.07}, {"atom": "C47", "bonds_angstrom": {"Si66": 1.777, "Si34": 1.78, "Si37": 1.791}, "bond_angles_degrees": [112.4, 113.5, 114.4], "iao_charge": -1.18, "iao_charge_in_the_clean_stack": -1.06}, {"atom": "C28", "bonds_angstrom": {"Si13": 1.762, "Si14": 1.772, "Si26": 1.783}, "bond_angles_degrees": [112.2, 115.5, 119.5], "iao_charge": -1.21, "iao_charge_in_the_clean_stack": -1.09}], "distances_across_the_defect_angstrom": {"C61–C62": 3.36, "C62–C47": 3.36, "C61–C47": 3.37, "C47–C28": 3.4, "C61–C28": 3.44, "C62–C28": 3.49}, "largest_move_of_a_host_atom_angstrom": {"within 5 Å": 0.26, "beyond": 0.1}, "hirshfeld_spins": {"C61": 0.54}, "hyperfine_couplings_MHz": [{"atom": "C61", "isotope": "C-13", "isotropic": 122.9, "principal_values": [62.6, 62.6, 243.6]}, {"atom": "Si74", "isotope": "Si-29", "isotropic": 33.3, "principal_values": [32.1, 32.7, 35.0]}, {"atom": "Si59", "isotope": "Si-29", "isotropic": 32.6, "principal_values": [30.9, 32.1, 34.6]}, {"atom": "Si41", "isotope": "Si-29", "isotropic": 32.9, "principal_values": [31.8, 32.2, 34.6]}], "localised_orbitals": [{"eV": 2.43, "spin": "up", "filling": 1.0, "share_on_the_near_atoms": 0.78, "largest_shares": {"C28": 0.32, "C62": 0.26}}, {"eV": 2.53, "spin": "down", "filling": 1.0, "share_on_the_near_atoms": 0.79, "largest_shares": {"C28": 0.39, "C62": 0.16}}, {"eV": 2.56, "spin": "up", "filling": 1.0, "share_on_the_near_atoms": 0.73, "largest_shares": {"C47": 0.36, "C62": 0.14, "C28": 0.08}}, {"eV": 2.67, "spin": "down", "filling": 1.0, "share_on_the_near_atoms": 0.73, "largest_shares": {"C47": 0.32, "C62": 0.23}}, {"eV": 3.7, "spin": "down", "filling": 0.0, "share_on_the_near_atoms": 0.75, "largest_shares": {"C61": 0.48}}], "included_correction_for_periodic_images_eV": 0.84, "near_atoms_angstrom": {"C47": [0.0, 2.02, 0.02], "C61": [-1.68, -0.72, 1.0], "C62": [1.68, -0.72, 1.01], "C28": [-0.06, -0.7, -2.02], "Si37": [1.49, 2.47, -0.89], "Si46": [3.02, -0.04, 0.06], "Si41": [-3.03, -0.01, 0.0], "Si14": [1.47, -0.06, -2.65], "Si34": [-1.48, 2.51, -0.83], "Si66": [0.02, 2.49, 1.73], "Si26": [0.01, -2.47, -1.78], "Si81": [1.56, -0.03, 2.62], "Si74": [-1.5, -0.01, 2.67], "Si60": [1.55, -2.5, 0.92], "Si13": [-1.51, 0.03, -2.69], "Si59": [-1.5, -2.55, 0.89], "C51": [0.04, -3.17, 0.01]}}, "change of HSE06's formation energy in a cell of twice the area, eV": -0.04}, {"charge": "−4", "formation_energy_eV": {"HSE06": 18.17, "HISS": 20.04, "r²SCAN": 16.1}, "in_HSE06": {"net_spin_moment_mu_B": 0, "atoms": [{"atom": "C61", "bonds_angstrom": {"Si74": 1.757, "Si41": 1.769, "Si59": 1.776}, "bond_angles_degrees": [114.4, 115.1, 115.9], "iao_charge": -1.2, "iao_charge_in_the_clean_stack": -1.07}, {"atom": "C62", "bonds_angstrom": {"Si81": 1.753, "Si46": 1.764, "Si60": 1.775}, "bond_angles_degrees": [113.7, 115.0, 115.5], "iao_charge": -1.21, "iao_charge_in_the_clean_stack": -1.07}, {"atom": "C47", "bonds_angstrom": {"Si66": 1.774, "Si34": 1.776, "Si37": 1.778}, "bond_angles_degrees": [112.9, 113.4, 115.3], "iao_charge": -1.18, "iao_charge_in_the_clean_stack": -1.06}, {"atom": "C28", "bonds_angstrom": {"Si13": 1.757, "Si14": 1.762, "Si26": 1.782}, "bond_angles_degrees": [113.1, 116.7, 119.5], "iao_charge": -1.21, "iao_charge_in_the_clean_stack": -1.09}], "distances_across_the_defect_angstrom": {"C61–C62": 3.38, "C62–C47": 3.38, "C61–C47": 3.4, "C47–C28": 3.43, "C61–C28": 3.47, "C62–C28": 3.52}, "largest_move_of_a_host_atom_angstrom": {"within 5 Å": 0.28, "beyond": 0.1}, "localised_orbitals": [{"eV": 1.75, "spin": "both", "filling": 1.0, "share_on_the_near_atoms": 0.69, "largest_shares": {"C28": 0.14, "C47": 0.13, "C62": 0.12, "C61": 0.12}}, {"eV": 2.89, "spin": "both", "filling": 1.0, "share_on_the_near_atoms": 0.79, "largest_shares": {"C28": 0.4, "C62": 0.12, "C61": 0.07}}, {"eV": 3.04, "spin": "both", "filling": 1.0, "share_on_the_near_atoms": 0.74, "largest_shares": {"C47": 0.34, "C61": 0.13, "C62": 0.07}}, {"eV": 3.15, "spin": "both", "filling": 1.0, "share_on_the_near_atoms": 0.74, "largest_shares": {"C62": 0.25, "C61": 0.25, "C47": 0.07}}], "included_correction_for_periodic_images_eV": 1.47, "near_atoms_angstrom": {"C47": [0.02, 2.04, 0.01], "C61": [-1.68, -0.73, 1.01], "C62": [1.7, -0.73, 1.0], "C28": [-0.04, -0.71, -2.05], "Si41": [-3.0, -0.04, 0.05], "Si37": [1.49, 2.47, -0.89], "Si34": [-1.48, 2.5, -0.83], "Si66": [0.02, 2.48, 1.73], "Si46": [3.03, -0.04, 0.06], "Si74": [-1.52, -0.04, 2.62], "Si26": [0.01, -2.46, -1.77], "Si81": [1.55, -0.04, 2.61], "Si14": [1.48, -0.06, -2.65], "Si59": [-1.51, -2.49, 0.9], "Si60": [1.54, -2.49, 0.91], "Si13": [-1.51, 0.03, -2.67], "C51": [0.03, -3.18, 0.01]}}, "change of HSE06's formation energy in a cell of twice the area, eV": -0.08}], "to_add_to_HSE06's_formation_energies_eV": {"with Si from 4H-SiC that is in equilibrium with the element C": -0.55}, "charges_tried_and_not_held": {"r²SCAN": {"+4": "a hole lay in the stack's own filled states, wholly or in part"}}, "agreement_of_the_functionals": {"formation_energies_of_one_sign": "7 of 7"}, "run_times": ["r²SCAN relaxation in our DFT code, 36 runs (264 to 265 atoms): 40 to 661 s each on 16 vCPUs (AMD EPYC, AMD EPYC 9755, Intel Xeon, Intel Xeon 6975P-C).", "search of the defect's forms with the learned potential PET-MAD, 2 runs (264 atoms): 393 to 466 s each on 16 vCPUs (Intel Xeon).", "r²SCAN single point with a search for lower states in our DFT code, 8 runs (264 to 265 atoms): 95 to 1,409 s each on 16 vCPUs (AMD EPYC, Intel Xeon, Intel Xeon 6975P-C).", "r²SCAN rough single points on the proposed forms in our DFT code, 4 runs (264 atoms): 49 to 157 s each on 16 vCPUs (AMD EPYC, Intel Xeon, Intel Xeon 6975P-C).", "relaxations with a learned potential, and not DFT, 14 runs (264 atoms): 5 to 18 s each on one shared H100.", "HSE06 relaxation in our DFT code, 10 runs (264 to 265 atoms): 188 to 3,107 s each on 16 vCPUs (AMD EPYC, Intel Xeon).", "HSE06 single point with a search for lower states in our DFT code (265 atoms): 29 s on one H200.", "HSE06 single point with a search for lower states in our DFT code, 19 runs (264 atoms): 440 to 12,755 s each on 32 vCPUs (AMD EPYC, Intel Xeon).", "HISS single point with a search for lower states in our DFT code, 7 runs (264 atoms): 500 to 3,311 s each on 32 vCPUs (AMD EPYC, Intel Xeon).", "HISS single point with a search for lower states in our DFT code (265 atoms): 60 s on one H100.", "TASK single point with a search for lower states in our DFT code, 8 runs (264 to 265 atoms): 78 to 1,140 s each on 16 vCPUs (AMD EPYC, Intel Xeon).", "HSE06 relaxation in our DFT code, 6 runs (529 to 530 atoms): 26 to 51 s each on one H100.", "HSE06 relaxation in our DFT code, 2 runs (529 atoms): 641 to 680 s each on 32 vCPUs (AMD EPYC, Intel Xeon)."]}